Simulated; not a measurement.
{"formula": "NiMnSc2O6", "space_group": "P2_1/c", "property": "dielectric response", "method": {"name": "r²SCAN+U (U = 2.4 eV on Ni and 1.7 eV on Mn) finite displacements for the vibrations and the Born charges, by forces and Berry phases, and HSE06 perturbation theory for the electronic permittivity, at 0 K, in its magnetic order", "program": "dft", "known_error": "In our tests of this method on magnetic insulators in which HSE06 gave a value, most of them with a U, the electronic permittivity was typically 5% from the measured one (12 crystals, whose mean errors reached 10%), and the static one typically 7% (15, many measured at room temperature, whose mean errors reached 21%)."}, "notes": ["The indices and the reflectance, at normal incidence, hold well below the gap and above the vibrations, and the polarisability is by Clausius and Mossotti's relation. A single permittivity is a mean over directions, and the single index and the reflectance follow from the mean electronic permittivity. The principal indices are listed lowest first, and the birefringence is their spread.", "Tensors have x along a and y in the plane of a and b, and a Born tensor is that of the atom at its site's listed position, with a row for each direction of the field. An element's sites are numbered in the structure's order.", "The listed frequencies are harmonic, at Γ and transverse, with each degenerate set given once. Stability away from Γ wasn't calculated.", "The remaining notes are on the crystal's structure and ground state.", "In our tests on oxides, the gap in r²SCAN with a U missed measured ones by 0.5 eV on average, and was about as often too wide as too narrow.", "r²SCAN+U can choose the wrong magnetic order, or give one to a crystal that really has none."], "caution": "Some of these results are doubtful; see the notes after them.", "values": {"static_permittivity": 20.2, "electronic_permittivity": 5.54, "ionic_permittivity": 14.7, "refractive_index": 2.35, "principal_refractive_indices": [2.313, 2.361, 2.389], "birefringence": 0.076, "reflectance_below_the_gap": 0.163, "electronic_polarisability_Å3_per_formula_unit": 14.2, "static_permittivity_tensor": [[19.8, 0, -1.2], [0, 18.0, 0], [-1.2, 0, 22.8]], "electronic_permittivity_tensor": [[5.52, 0, 0.09], [0, 5.71, 0], [0.09, 0, 5.4]], "born_charges_e": [{"site": "Ni", "mean": 2.19, "tensor": [[2.07, 0.14, -0.08], [-0.02, 2.28, 0.07], [0.19, 0.17, 2.22]]}, {"site": "Mn", "mean": 4.08, "tensor": [[4.12, 0.42, 0.48], [0, 4.09, -0.11], [-0.06, -0.06, 4.03]]}, {"site": "Sc", "mean": 3.98, "tensor": [[4.14, 0.2, 0.28], [0.25, 4.25, 0.01], [-0.15, 0.48, 3.57]]}, {"site": "O1", "mean": -2.33, "tensor": [[-2.72, 0.32, -0.32], [0.52, -2.33, 0.23], [-0.25, -0.07, -1.94]]}, {"site": "O2", "mean": -2.4, "tensor": [[-2.09, -0.56, -0.49], [-0.3, -3.18, -0.77], [-0.21, -0.55, -1.94]]}, {"site": "O3", "mean": -2.38, "tensor": [[-2.42, 0.44, 0.33], [0.53, -1.92, 0.28], [0.55, 0.31, -2.81]]}], "infrared_active_frequencies_cm-1": [93, 151, 177, 200, 206, 211, 216, 230, 259, 264, 267, 277, 292, 315, 339, 356, 382, 388, 411, 423, 438, 456, 461, 497, 498, 517, 540, 565, 571, 585, 600, 631, 633], "permittivity_that_each_adds": [0.1, 2.34, 0.08, 0.21, 0.34, 1.02, 0.02, 1.77, 0.32, 1.11, 0.56, 0.01, 1.09, 0.88, 0.0, 0.22, 0.0, 0.09, 0.22, 0.13, 0.15, 1.22, 0.2, 0.79, 0.36, 0.37, 0.35, 0.02, 0.15, 0.02, 0.29, 0.0, 0.21], "other_optical_frequencies_cm-1": [145, 159, 203, 208, 218, 304, 312, 329, 341, 365, 367, 373, 454, 471, 481, 505, 514, 538, 553, 567, 596, 617, 666, 672], "highest_polar_longitudinal_frequency_cm-1": 760}, "structure": {"cell": {"a": 4.997, "b": 5.346, "c": 8.85, "beta": 123.5}, "sites": [["Ni", "2a", 0, 0, 0], ["Mn", "2d", 0.5, 0, 0.5], ["Sc", "4e", 0.2184, 0.0749, 0.7458], ["O", "4e", 0.1305, 0.1824, 0.4359], ["O", "4e", 0.2486, 0.7024, 0.4241], ["O", "4e", 0.3997, 0.0597, 0.2608]], "relaxed_in": "r²SCAN+U (U = 2.4 eV on Ni and 1.7 eV on Mn)", "starting_structure": "a calculated one from the Materials Project"}, "ground_state": {"method": "r²SCAN+U", "program": "dft", "energy_above_hull_meV_per_atom": 22, "magnetic_order": "ferromagnetic"}, "notes_on_the_results": {"notes": ["Perturbation theory here doesn't take r²SCAN with spin, so the electronic permittivity is HSE06's, on the same structure. The field's k-mesh was a little too coarse. So HSE06's response is corrected by half of the change that PBEsol+U shows from that mesh to a converged one, since HSE06's electronic permittivity changed by about that share in our tests. Uncorrected, the mean electronic permittivity is 5.49.", "Of the 14.7 that the ions add to the mean permittivity, 2.34 comes from the vibration at 151 cm⁻¹ (kinetic energy 53% O, 19% Ni, 17% Mn and 12% Sc), 1.77 from that at 230 cm⁻¹ (53% Sc, 32% Ni and 14% O) and 1.22 from that at 456 cm⁻¹ (68% O and 26% Mn). The lowest vibration that adds 0.1 or more is at 93 cm⁻¹ (47% O, 29% Sc and 15% Mn), and adds 0.10. The polar vibrations' mean frequency, weighted by what each adds and taken over inverse squares, is 238 cm⁻¹.", "The lowest optical vibration's kinetic energy is 47% O, 29% Sc and 15% Mn, and the highest one's 98% O.", "The structure's symmetry forbids piezoelectricity.", "For comparison, the crystal was relaxed again and calculated wholly in PBEsol, with a U of 3.9 eV on Mn and 6.2 eV on Ni. Its volume there is 0.5% smaller. That gives a mean electronic permittivity of 6.63 and a static one of 21.4, with the lowest vibration at 84 cm⁻¹. That relaxation, and any run in PBEsol with phonons or Berry phases, count in this record's times, but not in its values."]}, "run_times": {"this_property": ["r²SCAN+U finite-difference Γ-point phonons with their ground state (20 atoms, 72 k-points, spin-polarised): 15 min on 16 vCPUs (AMD EPYC).", "r²SCAN+U single point with Berry-phase polarisation, 31 runs (20 atoms, 144 k-points, spin-polarised): 68 s to 3.4 min each on 16 vCPUs, summing to 61 min.", "HSE06 single point (20 atoms, 24 k-points, spin-polarised): 43 s on 16 vCPUs (AMD EPYC).", "HSE06 DFPT permittivity and Born charges with their ground state (20 atoms, 24 k-points, spin-polarised): 18 min on 16 vCPUs (AMD EPYC).", "PBEsol+U single point (20 atoms, 60 k-points, spin-polarised): 17 s on 4 vCPUs (AMD EPYC).", "PBEsol+U single point, 2 runs (20 atoms, 200 k-points, spin-polarised): 14 to 15 s each on 16 vCPUs (AMD EPYC).", "PBEsol+U single point with band energies, 6 runs (20 atoms, 200 k-points, spin-polarised): from 12 s (bands at 59 k-points) to 27 s (bands at 127 k-points) on 16 vCPUs, summing to 1.9 min.", "PBEsol+U DFPT permittivity and Born charges with their ground state, 2 runs (20 atoms, spin-polarised): 80 s (24 k-points) and 5.0 min (72 k-points, 384-point k-mesh for the field's response in a reduced basis) on 16 vCPUs (AMD EPYC).", "PBEsol+U relaxation (20 atoms, 60 k-points, spin-polarised, 5 steps): 16 s on 16 vCPUs (AMD EPYC).", "PBEsol+U DFPT Γ-point phonons, permittivity and Born charges with their ground state (20 atoms, 72 k-points, 384-point k-mesh for the field's response in a reduced basis, spin-polarised): 19 min on 16 vCPUs (AMD EPYC).", "Together these used 33 vCPU-hours."]}}